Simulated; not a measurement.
{"formula": "K2NaInH6", "space_group": "Fm-3m", "property": "relaxed structure and formation energy", "method": {"name": "r²SCAN", "program": "dft", "known_error": "On compounds other than oxides and halides in our tests, it missed measured formation enthalpies by 0.06 eV per atom and volumes by 1.6% on average. Its competing phases and elements may have used any of our builds. Put on one zero, their energies agreed within 0.13 meV per atom in nine of ten, but about one magnetic run in fifty ended in another state."}, "notes": ["A learned potential took the relaxation's first steps, and DFT finished it. No distortion of lower symmetry was looked for, except any that an order of spins or orbitals brings, so the crystal may be unstable against one.", "The hull is built from a list of measured and predicted phases of these elements, in the same method. Most of those were relaxed by a learned potential and then loosely by DFT, which in a few left the potential's cell as it was.", "The formation energy leaves out zero-point energy, which matters with so much hydrogen.", "The formation energy is relative to bcc K, bcc Na, tetragonal In and H₂ molecules.", "Our list of phases has no other structure of this formula, so none was compared.", "The gap in r²SCAN is typically 20 to 30% too narrow, by our tests."], "structure": {"cell": {"a": 8.389}, "sites": [["K", "8c", 0.25, 0.25, 0.25], ["Na", "4a", 0, 0, 0], ["In", "4b", 0.5, 0.5, 0.5], ["H", "24e", 0.2676, 0, 0]], "relaxed_in": "r²SCAN", "before_relaxation": {"source": "a calculated one from the Alexandria database", "space_group": "Fm-3m", "cell": {"a": 8.377}, "sites": [["K", "8c", 0.25, 0.25, 0.25], ["Na", "4a", 0, 0, 0], ["In", "4b", 0.5, 0.5, 0.5], ["H", "24e", 0.2663, 0, 0]]}}, "values": {"formation_energy_eV_per_atom": -0.193, "energy_above_hull_meV_per_atom": 16, "cohesive_energy_eV_per_atom": 2.11, "band_gap_eV": 1.74, "gap_is_direct": false, "least_direct_gap_eV": 2.13, "density_g_per_cm3": 2.5, "volume_Å3_per_atom": 14.76, "magnetic_order": "none", "dimensions_of_bonding": 3, "is_polar": false, "nearest_neighbours_Å": {"In–H": 1.95, "Na–H": 2.25, "K–H": 2.97}, "neighbours": {"K": "12 H at 2.97 Å [KH₁₂ cuboctahedron]", "Na": "6 H at 2.25 Å [NaH₆ octahedron]", "In": "6 H at 1.95 Å [InH₆ octahedron]", "H": "1 In at 1.95 Å, 1 Na at 2.25 Å and 4 K at 2.97 Å"}, "shortest_distances_of_other_pairs_Å": {"K–Na": 3.63, "K–In": 3.63}, "lowest_mixture_of_other_formulas": [{"formula": "KInH2", "space_group": "Cmcm", "share_of_atoms": 0.4, "formation_energy_eV_per_atom": -0.231, "structure_is_by_analogy": true}, {"formula": "KH", "space_group": "Fm-3m", "share_of_atoms": 0.2, "formation_energy_eV_per_atom": -0.292, "structure_is_from": "the Materials Project"}, {"formula": "NaH", "space_group": "Fm-3m", "share_of_atoms": 0.2, "formation_energy_eV_per_atom": -0.288, "structure_is_from": "the Materials Project"}, {"formula": "H2", "share_of_atoms": 0.2}], "energy_above_that_mixture_meV_per_atom": 16}, "notes_on_the_results": {"notes": ["Through its 6 H, Na shares corners with 6 In. Through its 6 H, In shares corners with 6 Na. That count leaves out K.", "No moments survive from a start with parallel spins.", "The band gap is indirect, from X to Γ. The least direct gap lies at Γ."]}, "run_times": {"relaxation_and_ground_state": ["The learned potential PET-MAD, first guess at the structure, which DFT may not use (10 atoms): 10 s on 4 vCPUs (Intel Xeon).", "r²SCAN single point, 2 runs (10 atoms): 7 s (4×4×4 k-mesh, spin-polarised) and 7 s (7×7×7 k-mesh) on 4 vCPUs (Intel Xeon).", "r²SCAN relaxation (10 atoms, 4×4×4 k-mesh, 6 steps): 9 s on 4 vCPUs (Intel Xeon).", "r²SCAN single point with band energies, 3 runs (10 atoms, 4×4×4 k-mesh): from 6 s (bands at 11 k-points) to 8 s (bands at 33 k-points) on 4 vCPUs (Intel Xeon), summing to 20 s.", "Together these used 3.5 vCPU-minutes."]}}